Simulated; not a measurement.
{"formula": "BaAgZnSb2", "space_group": "I-4m2", "property": "electric field gradients and quadrupole couplings", "method": {"name": "r²SCAN+rVV10", "program": "dft", "known_error": "In our tests on 74 crystals, 83 quadrupole couplings of various elements lay typically 10% from the measured ones, and within 25% four times in five, though small ones can be far off."}, "notes": ["The gradients are for atoms at rest. Vzz is the tensor's principal value of largest size. A coupling is the size of eQVzz/h, for the isotope's tabulated quadrupole moment Q (Stone, IAEA, INDC(NDS)-0833, 2021).", "Spin–orbit coupling is left out, which can move the gradients at and beside Sb. In our tests it moved some heavy elements' by next to nothing, and Bi's in Bi₂Se₃ by over half."], "caution": "Some of these results are doubtful; see the notes after them.", "structure": {"cell": {"a": 4.533, "c": 13.166}, "sites": [["Ba", "2a", 0, 0, 0], ["Ag", "2c", 0, 0.5, 0.25], ["Zn", "2d", 0, 0.5, 0.75], ["Sb", "4e", 0, 0, 0.3726]], "relaxed_in": "r²SCAN+rVV10", "starting_structure": "a calculated one from the Alexandria database"}, "values": {"sites": {"Ba": {"Vzz_1e21_V_per_m2": 3.18, "asymmetry": 0.0, "isotope": "137Ba", "quadrupole_coupling_size_MHz": 18.2, "highest_NQR_line_MHz": 9.08}, "Ag": {"Vzz_1e21_V_per_m2": -1.25, "asymmetry": 0.0}, "Zn": {"Vzz_1e21_V_per_m2": 0.21, "asymmetry": 0.0, "isotope": "67Zn", "quadrupole_coupling_size_MHz": 0.606, "highest_NQR_line_MHz": 0.182}, "Sb": {"Vzz_1e21_V_per_m2": 15.6, "asymmetry": 0.56, "Vzz_axis": "along c", "isotope": "121Sb", "quadrupole_coupling_size_MHz": 205, "highest_NQR_line_MHz": 58.3}}}, "ground_state": {"method": "r²SCAN+rVV10", "program": "dft", "energy_above_hull_meV_per_atom": 86, "magnetic_order": "none"}, "notes_on_the_results": {"notes": ["By Löwdin's projections, Sb's p orbital along the axis of Vzz holds 1.24 electrons, and the two across it 1.39 each on average. These counts move charge from anions to cations, so they compare only between sites with like neighbours, and to about 0.03 electron. In our tests an imbalance of under 0.2 electron followed the gradient poorly.", "At Ba, Ag and Zn, a coarser mesh of k-points may change the gradient by up to a quarter, or by 0.04 × 10²¹ V/m² where it is small."]}, "run_times": {"this_property": ["r²SCAN+rVV10 single point with electric field gradients (5 atoms, 3,087 k-points): 30 s on 16 vCPUs (Intel Xeon).", "r²SCAN+rVV10 single point with electric field gradients (5 atoms, 1,600 k-points): 45 s on 4 vCPUs (Intel Xeon).", "r²SCAN+rVV10 single point (5 atoms, 800 k-points): 37 s on 4 vCPUs (Intel Xeon).", "Together these used 13 vCPU-minutes."]}}